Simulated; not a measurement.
{"formula": "MgRh3Ga2", "space_group": "P6/mmm", "property": "relaxed structure and formation energy", "method": {"name": "r²SCAN", "program": "dft", "known_error": "On alloys and other crystals with few anions or none in our tests, it missed measured formation enthalpies by 0.05 eV per atom and volumes by 1.5% on average. Its competing phases and elements may have used any of our builds. Put on one zero, their energies agreed within 0.13 meV per atom in nine of ten, but about one magnetic run in fifty ended in another state."}, "notes": ["A learned potential took the relaxation's first steps, and DFT finished it. No distortion of lower symmetry was looked for, except any that an order of spins or orbitals brings, so the crystal may be unstable against one.", "The hull is built from a list of measured and predicted phases of these elements, in the same method. Most of those were relaxed by a learned potential and then loosely by DFT, which in a few left the potential's cell as it was.", "In our tests the cohesive energies of 22 transition metals missed by 0.4 eV per atom on average, and a compound carries its elements' errors in proportion.", "The states at the Fermi level are averaged over about 0.1 eV.", "The formation energy is relative to hcp Mg, fcc Rh and α-Ga."], "values": {"formation_energy_eV_per_atom": -0.392, "energy_above_hull_meV_per_atom": 387, "cohesive_energy_eV_per_atom": 4.34, "band_gap_eV": 0.0, "states_at_fermi_level_per_eV_per_atom": 0.58, "unenhanced_sommerfeld_coefficient_mJ_per_K2_per_mol_of_atoms": 1.36, "density_g_per_cm3": 7.94, "volume_Å3_per_atom": 16.47, "magnetic_order": "none", "dimensions_of_bonding": 3, "is_polar": false, "nearest_neighbours_Å": {"Rh–Ga": 2.47, "Mg–Ga": 3.17}, "neighbours": {"Mg": "6 Ga at 3.17 Å and 12 Rh at 3.33 Å", "Rh": "4 Ga at 2.47 Å, 4 Rh at 2.75 Å and 4 Mg at 3.33 Å", "Ga": "6 Rh at 2.47 Å, 3 Ga at 3.17 Å and 3 Mg at 3.17 Å"}, "shortest_distances_of_other_pairs_Å": {"Mg–Mg": 3.78}, "lowest_mixture_of_other_formulas": [{"formula": "MgRh4Ga3", "space_group": "R-3m", "share_of_atoms": 0.667, "formation_energy_eV_per_atom": -0.78, "structure_is_by_analogy": true}, {"formula": "MgRh2Ga", "space_group": "Fm-3m", "share_of_atoms": 0.333, "formation_energy_eV_per_atom": -0.731, "structure_is_from": "the Materials Project"}], "energy_above_that_mixture_meV_per_atom": 372}, "structure": {"cell": {"a": 5.497, "c": 3.777}, "sites": [["Mg", "1a", 0, 0, 0], ["Rh", "3g", 0.5, 0, 0.5], ["Ga", "2c", "1/3", "2/3", 0]], "relaxed_in": "r²SCAN", "before_relaxation": {"source": "a guess, made by putting other elements into a known structure and scaling its cell", "space_group": "P6/mmm", "cell": {"a": 5.565, "c": 3.69}, "sites": [["Mg", "1a", 0, 0, 0], ["Rh", "3g", 0.5, 0, 0.5], ["Ga", "2c", "1/3", "2/3", 0]]}}, "notes_on_the_results": {"notes": ["The crystal lies 387 meV per atom above another structure of this formula, one built by analogy with a form of TmRh₃Ga₂, in space group P-3m1. That structure has a formation energy of −0.778 eV per atom and 13.7 Å³ per atom, and is listed with 6 atoms in its primitive cell. On its own mesh of k-points, that structure's gap is zero in r²SCAN.", "No lower state came from starting with parallel or opposed spins."]}, "run_times": {"relaxation_and_ground_state": ["The learned potential PET-MAD, first guess at the structure, which DFT may not use (6 atoms): 12 s on 4 vCPUs (AMD EPYC).", "r²SCAN single point, 8 runs: from 6 s to 20 s (both of those: 6 atoms, 490 k-points, spin-polarised, light settings) on 4 vCPUs, summing to 75 s.", "r²SCAN single point, 3 runs (12 atoms, spin-polarised, light settings): from 9 s (245 k-points) to 18 s (240 k-points) on 16 vCPUs (Intel Xeon), summing to 43 s.", "r²SCAN relaxation (6 atoms, 490 k-points, 6 steps): 11 s on 4 vCPUs (AMD EPYC).", "r²SCAN relaxation (6 atoms, 1,053 k-points, 5 steps): 20 s on 16 vCPUs (Intel Xeon).", "r²SCAN single point with band energies (6 atoms, 539 k-points, bands at 185 k-points): 12 s on 4 vCPUs (Intel Xeon).", "Together these used 24 vCPU-minutes."]}}